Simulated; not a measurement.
{"formula": "Ca2ScNpN4", "space_group": "P2/m", "property": "relaxed structure and formation energy", "method": {"name": "r²SCAN", "program": "dft", "known_error": "On compounds of Pa to Cm in our tests, with or without rVV10, it missed over 50 measured formation enthalpies by 0.07 to 0.08 eV per atom and 147 volumes by 2.2% on average."}, "notes": ["A learned potential took the relaxation's first steps, and DFT finished it. No distortion of lower symmetry was looked for, except any that an order of spins or orbitals brings, so the crystal may be unstable against one.", "The values with spin–orbit coupling rest on a further run, with no atom moved and the spins started along c. All the others leave it out. With Pa to Cm we haven't tested the coupling's effect on the formation energy against measurement, and it can differ much between functionals and between programs.", "The hull is built from a list of measured and predicted phases of these elements, in the same method. Most of those were relaxed by a learned potential and then loosely by DFT, which in a few left the potential's cell as it was.", "In our tests the cohesive energies of 22 transition metals missed by 0.4 eV per atom on average, and a compound carries its elements' errors in proportion.", "In our tests the cohesive energies of Th to Cm missed by up to 1 eV per atom.", "A label such as Ca1 counts that element's sites, in the structure's order.", "Through its 6 N, Ca1 shares edges with 6 Ca, 4 Sc and 2 Np, and corners with 6 Np. Through its 6 N, Ca2 shares edges with 6 Ca, 2 Sc and 4 Np, and corners with 6 Sc. Through its 6 N, Sc shares edges with 6 Ca, 2 Sc and 4 Np, and corners with 6 Ca. Through its 6 N, Np shares edges with 6 Ca, 4 Sc and 2 Np, and corners with 6 Ca.", "The formation energy is relative to fcc Ca, hcp Sc (ferromagnetic in r²SCAN, unlike the real metal; the moments lower that metal by about 40 meV per Sc atom), α-Np and N₂ molecules.", "Our list of phases has no other structure of this formula, so none was compared.", "A partly filled 5f shell has several states in r²SCAN, and a calculation can end in one that is up to 0.1 eV per atom above the lowest, with another gap and another ranking of the magnetic orders.", "The moments on neptunium are the spins alone, without the orbital moment, which opposes the spin and is usually as large or larger. The real moments on neptunium, and their order, may be quite different, or they may vanish.", "Neptunium has no stable isotope, so this crystal is radioactive.", "With spin–orbit coupling a gap in r²SCAN is usually too narrow, so it needn't be nearer the real one than the gap without.", "r²SCAN can choose the wrong magnetic order, or give one to a crystal that really has none."], "caution": "Some of these results are doubtful; see the notes after them.", "values": {"formation_energy_eV_per_atom": -1.622, "energy_above_hull_meV_per_atom": 22, "cohesive_energy_eV_per_atom": 5.59, "band_gap_eV": 0.16, "gap_is_direct": true, "least_direct_gap_eV": 0.16, "density_g_per_cm3": 6.26, "volume_Å3_per_atom": 13.87, "magnetic_order": "ferromagnetic", "kind_of_order_is_decided_in_this_method": false, "net_moment_μB_per_formula_unit": 2.0, "formation_energy_with_spin_orbit_eV_per_atom": -1.642, "band_gap_with_spin_orbit_eV": 0.0, "dimensions_of_bonding": 3, "is_polar": false, "nearest_neighbours_Å": {"Np–N": 2.14, "Sc–N": 2.23, "Ca–N": 2.47}, "neighbours": {"Ca1": "6 N (4 at 2.52 and 2 at 2.56 Å) [CaN₆ octahedron, angles 84 to 96°]", "Ca2": "6 N (2 at 2.47 and 4 at 2.54 Å) [CaN₆ octahedron, angles 82 to 98°]", "Sc": "6 N (2 at 2.23 and 4 at 2.35 Å), 4 Np at 3.35 Å, 6 Ca (4 at 3.41 and 2 at 3.44 Å) and 2 Sc at 3.45 Å [ScN₆ octahedron, angles 84 to 96°]", "Np": "6 N (2 at 2.14 and 4 at 2.35 Å), 4 Sc at 3.35 Å, 6 Ca (4 at 3.41 and 2 at 3.44 Å) and 2 Np at 3.45 Å [NpN₆ octahedron, uneven bonds, angles 86 to 94°]", "N1": "1 Np at 2.14 Å, 2 Sc at 2.35 Å and 3 Ca (2 at 2.54 and 1 at 2.56 Å)", "N2": "1 Sc at 2.23 Å, 2 Np at 2.35 Å and 3 Ca (1 at 2.47 and 2 at 2.52 Å)"}, "shortest_distances_of_other_pairs_Å": {"Ca–Ca": 3.35}, "lowest_mixture_of_other_formulas": [{"formula": "Ca2NpN3", "space_group": "C2/m", "share_of_atoms": 0.75, "formation_energy_eV_per_atom": -1.465, "structure_is_by_analogy": true}, {"formula": "ScN", "space_group": "Fm-3m", "share_of_atoms": 0.25, "formation_energy_eV_per_atom": -2.18, "structure_is_from": "the Materials Project"}], "energy_above_that_mixture_meV_per_atom": 22}, "structure": {"cell": {"a": 5.737, "b": 3.445, "c": 5.887, "beta": 107.47}, "sites": [["Ca", "1a", 0, 0, 0], ["Ca", "1e", 0.5, 0.5, 0], ["Sc", "1f", 0, 0.5, 0.5], ["Np", "1g", 0.5, 0, 0.5], ["N", "2m", 0.2531, 0, 0.7093], ["N", "2n", 0.2547, 0.5, 0.2795]], "relaxed_in": "r²SCAN", "before_relaxation": {"source": "a calculated one from the Alexandria database", "space_group": "P2/m", "cell": {"a": 5.773, "b": 3.434, "c": 5.918, "beta": 107.86}, "sites": [["Ca", "1a", 0, 0, 0], ["Ca", "1e", 0.5, 0.5, 0], ["Sc", "1f", 0, 0.5, 0.5], ["Np", "1g", 0.5, 0, 0.5], ["N", "2m", 0.2524, 0, 0.7096], ["N", "2n", 0.2597, 0.5, 0.2835]]}}, "notes_on_the_results": {"notes": ["The magnetic order is undecided, since the lowest states are too close to rank with confidence.", "The gap depends on the order: in r²SCAN and on the same k-points, another state, with opposed spins and no net moment, has a gap that is 0.11 eV wider.", "The band gap is direct, at Γ. Both edges of the gap belong to the majority spin. r²SCAN puts the filled 5f levels of neptunium too high and the empty ones too low, so the real gap may be much wider than r²SCAN's.", "With spin–orbit coupling any gap is at most 0.05 eV."]}, "run_times": {"relaxation_and_ground_state": ["The learned potential PET-OMat, first guess at the structure, which DFT may not use (8 atoms): 11 s on 4 vCPUs (Intel Xeon).", "r²SCAN single point, 17 runs: from 12 s (8 atoms, 120 k-points, light settings) to 70 s (8 atoms, 336 k-points, spin-polarised) on 4 vCPUs (Intel Xeon), summing to 9.6 min.", "r²SCAN single point, 13 runs (spin-polarised): from 11 s (16 atoms, 60 k-points, light settings) to 67 s (32 atoms, 30 k-points, light settings) on 16 vCPUs (Intel Xeon), summing to 5.6 min.", "r²SCAN relaxation (8 atoms, 336 k-points, spin-polarised, 7 steps): 75 s on 16 vCPUs (Intel Xeon).", "r²SCAN single point with band energies, 2 runs (8 atoms, 392 k-points, spin-polarised): 31 s (bands at 5 k-points) and 33 s (bands at 325 k-points) on 16 vCPUs (Intel Xeon).", "r²SCAN single point with band energies (8 atoms, 120 k-points, bands at 17 k-points, spin-polarised): 36 s on 4 vCPUs (Intel Xeon).", "r²SCAN+SOC single point with band energies (8 atoms, 120 k-points, bands at 17 k-points): 1.8 min on 16 vCPUs (Intel Xeon).", "Together these used 3.3 vCPU-hours."]}}